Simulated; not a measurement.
{"formula": "Sr4Pd3Si", "space_group": "Pmm2", "property": "electric field gradients and quadrupole couplings", "method": {"name": "r²SCAN", "program": "our DFT code", "known_error": "In our tests on 74 crystals, 83 quadrupole couplings of various elements lay typically 10% from the measured ones, and within 25% four times in five, though small ones can be far off."}, "notes": ["The gradients are for atoms at rest. Vzz is the tensor's principal value of largest size. A coupling is the size of eQVzz/h, for the isotope's tabulated quadrupole moment Q (Stone, IAEA, INDC(NDS)-0833, 2021). A site's number counts its element's sites in the structure's order."], "caution": "Some of these results are doubtful; see the notes after them.", "values": {"sites": {"Sr1": {"Vzz_1e21_V_per_m2": 1.31, "asymmetry": 0.11, "isotope": "87Sr", "quadrupole_coupling_size_MHz": 9.66, "highest_NQR_line_MHz": 1.61}, "Sr2": {"Vzz_1e21_V_per_m2": -5.38, "asymmetry": 0.7, "isotope": "87Sr", "quadrupole_coupling_size_MHz": 39.7, "highest_NQR_line_MHz": 6.35}, "Sr3": {"Vzz_1e21_V_per_m2": 6.5, "asymmetry": 0.1, "isotope": "87Sr", "quadrupole_coupling_size_MHz": 47.9, "highest_NQR_line_MHz": 7.98}, "Sr4": {"Vzz_1e21_V_per_m2": -4.06, "asymmetry": 0.52, "isotope": "87Sr", "quadrupole_coupling_size_MHz": 30.0, "highest_NQR_line_MHz": 4.88}, "Pd1": {"Vzz_1e21_V_per_m2": 7.31, "asymmetry": 0.32, "Vzz_axis": "along b", "isotope": "105Pd", "quadrupole_coupling_size_MHz": 117, "highest_NQR_line_MHz": 34.3}, "Pd2": {"Vzz_1e21_V_per_m2": -13.4, "asymmetry": 0.01, "Vzz_axis": "along a", "isotope": "105Pd", "quadrupole_coupling_size_MHz": 213, "highest_NQR_line_MHz": 64.0}, "Pd3": {"Vzz_1e21_V_per_m2": 7.23, "asymmetry": 0.24, "Vzz_axis": "along b", "isotope": "105Pd", "quadrupole_coupling_size_MHz": 115, "highest_NQR_line_MHz": 34.2}, "Si": {"Vzz_1e21_V_per_m2": 0.94, "asymmetry": 0.08}}}, "structure": {"cell": {"a": 4.417, "b": 4.512, "c": 11.357}, "sites": [["Sr", "1a", 0, 0, 0], ["Sr", "1b", 0, 0.5, 0.49], ["Sr", "1c", 0.5, 0, 0.7103], ["Sr", "1d", 0.5, 0.5, 0.218], ["Pd", "1a", 0, 0, 0.2834], ["Pd", "1b", 0, 0.5, 0.8145], ["Pd", "1c", 0.5, 0, 0.4281], ["Si", "1d", 0.5, 0.5, 0.9021]], "relaxed_in": "r²SCAN", "starting_structure": "a calculated one from the Alexandria database"}, "ground_state": {"method": "r²SCAN", "program": "our DFT code", "energy_above_hull_meV_per_atom": 56, "magnetic_order": "none"}, "notes_on_the_results": {"notes": ["By Löwdin's projections, Pd1's d orbitals hold 9.47 electrons, and dxy + dx²−y² − (dxz + dyz)/2 − dz² is −0.01, with z along the axis of Vzz; Pd2's d orbitals hold 9.36 electrons, and dxy + dx²−y² − (dxz + dyz)/2 − dz² is +0.16, with z along the axis of Vzz; Pd3's d orbitals hold 9.47 electrons, and dxy + dx²−y² − (dxz + dyz)/2 − dz² is 0.00, with z along the axis of Vzz. These counts move charge from anions to cations, so they compare only between sites with like neighbours, and to about 0.03 electron. A positive imbalance makes Vzz more positive, but uneven p orbitals, which aren't counted, often outweigh it.", "The gradient at Pd1, Pd2 and Pd3 is what is left of large parts that cancel. In our repeats of gradients over 0.3 × 10²¹ V/m² that passed our other checks, our DFT code's and VASP's sizes differed by over a quarter at 3 of 36 sites of Pd and 12 of 55 of Pt.", "At Sr1, Sr2, Sr3, Sr4 and Si, a coarser mesh of k-points may change the gradient by up to a quarter, or by 0.04 × 10²¹ V/m² where it is small."]}, "run_times": {"this_property": ["Our DFT code, r²SCAN single point with electric field gradients, 2 runs (8 atoms): 20 s (800 k-points) and 27 s (1,690 k-points) on 16 vCPUs.", "Our DFT code, r²SCAN single point (8 atoms, 384 k-points): 38 s on 4 vCPUs (AMD EPYC).", "Together these used 15 vCPU-minutes."]}}